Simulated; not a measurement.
{"formula": "ZnAl2O4", "space_group": "Fd-3m", "property": "the gap, split-off energies, and Rashba and valley splittings of an insulator", "method": {"name": "a study of the band edges with spin–orbit coupling, starting from the crystal as relaxed in r²SCAN", "program": "dft", "settings": {"functional": "r2SCAN"}, "run_in": "r²SCAN with spin–orbit coupling", "as_run": ["The DFT code calculated the crystal again in r²SCAN with spin–orbit coupling, self-consistently and with no atom moved."], "in_general": "The DFT code finds the band edges self-consistently with spin–orbit coupling, on the ground state's structure. A Rashba or other linear coefficient is half the slope at which the spins' branches part, from where time reversal joins them. In r²SCAN, split-off energies lie typically 5% under the measurements in Carrier and Wei (arXiv:cond-mat/0403409). One giant Rashba splitting matches Sakano's photoemission (arXiv:1205.3005). The gaps are too narrow. The DFT code gives the levels and spins. Our own scripts take their differences and slopes, and take the crystal field out of a split-off energy by Hopfield's model."}, "notes": ["The DFT code calculated the crystal again in r²SCAN with spin–orbit coupling, self-consistently and with no atom moved.", "The crystal has an inversion, which with time reversal keeps every level twofold, so no band's spins are split."], "structure": {"origin_choice": 2, "cell": {"a": 8.079}, "sites": [["Zn", "8a", 0.125, 0.125, 0.125], ["Al", "16d", 0.5, 0.5, 0.5], ["O", "32e", 0.2641, 0.2641, 0.2641]], "relaxed_in": "r²SCAN", "starting_structure": "a measured one from the Crystallography Open Database"}, "values": {"band_gap_with_spin–orbit_coupling_in_r²SCAN_in_eV": 4.77, "split-off_energy_of_the_valence_edge_in_r²SCAN_in_eV": 0.003, "spin_splitting_at_the_valence_edge_in_r²SCAN_in_meV": 0, "linear_coefficient_of_the_valence_edge's_spin_splitting_in_r²SCAN_in_eV_Å": 0, "share_of_Rashba's_pattern_in_the_valence_edge's_spins_in_r²SCAN_in_%": 0, "share_of_the_valence_edge's_spins_on_one_axis_in_r²SCAN_in_%": null, "overall_share_of_the_valence_edge's_spins_on_one_axis_in_r²SCAN_in_%": null, "split-off_energy_of_the_conduction_edge_in_r²SCAN_in_eV": null, "spin_splitting_at_the_conduction_edge_in_r²SCAN_in_meV": 0, "linear_coefficient_of_the_conduction_edge's_spin_splitting_in_r²SCAN_in_eV_Å": 0, "share_of_Rashba's_pattern_in_the_conduction_edge's_spins_in_r²SCAN_in_%": 0, "share_of_the_conduction_edge's_spins_on_one_axis_in_r²SCAN_in_%": null, "overall_share_of_the_conduction_edge's_spins_on_one_axis_in_r²SCAN_in_%": null, "valley_splitting_of_the_valence_edge_in_r²SCAN_in_meV": 0}, "notes_on_the_results": {"notes": ["Band gap with the coupling: 4.77 eV, direct, at Γ, against 4.77 eV without it.", "Without the coupling, the valence edge at Γ is a threefold level. The coupling splits it by under 3.0 meV.", "Without the coupling, the conduction edge isn't a threefold level that lies clear of the other bands, so it gets no split-off energy."]}, "run_times": {"this_calculation": ["r²SCAN+SOC single point with band energies (14 atoms, 4×4×4 k-mesh, with a search for the band edges over many further k-points): 19 s on 16 vCPUs (Intel Xeon)."]}}